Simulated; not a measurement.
{"formula": "Y2CBi", "space_group": "R-3m", "property": "relaxed structure and formation energy", "method": {"name": "r²SCAN", "program": "dft", "known_error": "On compounds other than oxides and halides in our tests, it missed measured formation enthalpies by 0.06 eV per atom and volumes by 1.6% on average. Its competing phases and elements may have used any of our builds. Put on one zero, their energies agreed within 0.13 meV per atom in nine of ten, but about one magnetic run in fifty ended in another state."}, "notes": ["A learned potential took the relaxation's first steps, and DFT finished it. No distortion of lower symmetry was looked for, except any that an order of spins or orbitals brings, so the crystal may be unstable against one.", "The values with spin–orbit coupling rest on a further run, with no atom moved. All the others leave it out.", "The hull is built from a list of measured and predicted phases of these elements, in the same method. Most of those were relaxed by a learned potential and then loosely by DFT, which in a few left the potential's cell as it was.", "In our tests the cohesive energies of 22 transition metals missed by 0.4 eV per atom on average, and a compound carries its elements' errors in proportion.", "Without spin–orbit coupling, which lowers free atoms of Tl, Pb, Bi and Po, the cohesive energy is too high.", "The states at the Fermi level are averaged over about 0.1 eV.", "The formation energy is relative to hcp Y (ferromagnetic in r²SCAN, unlike the real metal; the moments lower that metal by about 40 meV per Y atom), graphite and rhombohedral Bi.", "Our list of phases has no other structure of this formula, so none was compared."], "structure": {"cell": {"a": 3.697, "c": 23.132}, "sites": [["Y", "6c", 0, 0, 0.2764], ["C", "3a", 0, 0, 0], ["Bi", "3b", 0, 0, 0.5]], "relaxed_in": "r²SCAN", "before_relaxation": {"source": "a calculated one from the Alexandria database", "space_group": "R-3m", "cell": {"a": 3.691, "c": 23.455}, "sites": [["Y", "6c", 0, 0, 0.2771], ["C", "3a", 0, 0, 0], ["Bi", "3b", 0, 0, 0.5]]}}, "values": {"formation_energy_eV_per_atom": -0.726, "energy_above_hull_meV_per_atom": 67, "cohesive_energy_eV_per_atom": 5.26, "band_gap_eV": 0.0, "states_at_fermi_level_per_eV_per_atom": 0.28, "unenhanced_sommerfeld_coefficient_mJ_per_K2_per_mol_of_atoms": 0.66, "density_g_per_cm3": 7.26, "volume_Å3_per_atom": 22.81, "magnetic_order": "none", "formation_energy_with_spin_orbit_eV_per_atom": -0.72, "band_gap_with_spin_orbit_eV": 0.0, "states_at_fermi_level_with_spin_orbit_per_eV_per_atom": 0.29, "dimensions_of_bonding": 3, "is_polar": false, "nearest_neighbours_Å": {"Y–C": 2.51, "Y–Bi": 3.32}, "neighbours": {"Y": "3 C at 2.51 Å, 3 Bi at 3.32 Å and 9 Y (3 at 3.39 and 6 at 3.70 Å)", "C": "6 Y at 2.51 Å [CY₆ octahedron, angles 85 to 95°]", "Bi": "6 Y at 3.32 Å and 6 Bi at 3.70 Å [cuboctahedron]"}, "lowest_mixture_of_other_formulas": [{"formula": "YBi", "space_group": "Fm-3m", "share_of_atoms": 0.5, "formation_energy_eV_per_atom": -1.128, "structure_is_from": "the Materials Project"}, {"formula": "Y3C4", "space_group": "P4/mnc", "share_of_atoms": 0.35, "formation_energy_eV_per_atom": -0.475, "structure_is_from": "the Materials Project"}, {"formula": "Y2C", "space_group": "R-3m", "share_of_atoms": 0.15, "formation_energy_eV_per_atom": -0.418, "structure_is_from": "the Materials Project"}], "energy_above_that_mixture_meV_per_atom": 67}, "notes_on_the_results": {"notes": ["Through its 3 C, Y shares edges with 3 Y, and corners with 9 Y (Y–C–Y 95 to 180°). That count leaves out Bi.", "No lower state came from starting with parallel spins."]}, "run_times": {"relaxation_and_ground_state": ["The learned potential PET-MAD, first guess at the structure, which DFT may not use (4 atoms): 11 s on 4 vCPUs (AMD EPYC).", "r²SCAN single point, 4 runs (4 atoms): from 5 s (432 k-points, light settings) to 8 s (432 k-points, spin-polarised, light settings) on 4 vCPUs (AMD EPYC), summing to 29 s.", "r²SCAN relaxation (4 atoms, 400 k-points, 6 steps): 12 s on 4 vCPUs (AMD EPYC).", "r²SCAN relaxation (4 atoms, 2,700 k-points, 6 steps): 14 s on 16 vCPUs (AMD EPYC).", "r²SCAN single point with band energies (4 atoms, 578 k-points, bands at 267 k-points): 13 s on 4 vCPUs (AMD EPYC).", "r²SCAN single point with density of states (4 atoms, 1,728 k-points): 14 s on 4 vCPUs (AMD EPYC).", "r²SCAN+SOC single point with density of states (4 atoms, 1,728 k-points): 13 s on 16 vCPUs (AMD EPYC).", "Together these used 12 vCPU-minutes."]}}